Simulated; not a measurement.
{"step": "CF2* → CF* + F*", "face": "Ir(211)", "about": "Part of a network of reactions for the thermal atomic layer deposition of Ir on itself. The slab was cut from the crystal at rev-vdW-DF2's lattice (a = 3.859 Å), and is 8.5 Å thick, with its lowest 50% of atoms held. It has (111) terraces three atoms wide, between (100) steps. In rev-vdW-DF2's tests of this slab with Cl, CO and an adatom, a finer k-mesh than the energies' moved an energy of adsorption by up to 0.008 eV (0.4%), a wider cell (where the site was the same) by 0.009 eV (0.5%), and more held layers by 0.02 eV (1.2%), where the percentages are of those energies' mean size.", "method": "Plane-wave PAW DFT in our DFT code. rev-vdW-DF2 made the structures and vibrations, from starts that learned potentials proposed, and r²SCAN+rVV10, optB88-vdW and RPBE are single points on those structures. optB88-vdW is close kin to rev-vdW-DF2, so their agreement shows little, and RPBE has no dispersion, so it binds large fragments too weakly. A star marks what is adsorbed. Each fragment is alone in its cell on a clean face, where a film that grows is crowded and rough. Energies are electronic, with no zero-point energy unless they say so. The slab is Ir72, with its lowest 36 atoms held, in a cell of 1.09 nm² by 25 Å, with a dipole correction. Its k-mesh is 2×2 shifted for structures and 3×3 shifted for energies, which are extrapolated from a Gaussian smearing of 0.2 eV. Each energy had a search for lower electronic states. rev-vdW-DF2's also tested for a magnet, and the other methods have spin only where it found one. Wavenumbers are with the slab held still, so by the reduced mass the stretch of a bond to one of its atoms is too low, by up to about half where that atom is much the lighter. Reactants and products are each at their lowest found, and apart, from runs that aren't among those timed here. Atoms count as bonded within 1.22 times the sum of their covalent radii plus 0.1 Å, and hollows of different stacking aren't told apart.", "search": "The learned potential PET-MAD began 18 scans and 40 guesses with the bonds half made, and refined the lowest, which it also tried at 24 other places. Another learned potential climbed from 32 copies of the lowest tops. DFT tried 4 of the lowest paths, and a lower one may exist. Moves between sites and conformers are taken to be faster than the step. One calculator jumped between all these structures, which is the likely cause of any warning on its trajectory's energy.", "known_errors": ["Against 15 barriers of small molecules on Ru, Rh, Ir and NiAl, derived from measurements (three are those of functionals that match molecular beams, one of them RPBE), the mean absolute error was 0.41 eV (46% of the mean size) in rev-vdW-DF2, 0.50 (55%) in r²SCAN+rVV10, 0.35 (39%) in optB88-vdW and 0.16 (18%) in RPBE. On average rev-vdW-DF2 put the 7 from the gas 0.56 eV (77%) too low, the 5 splittings on the surface 0.29 eV (31%) too low and the 3 recombinations 0.28 eV (22%) too high. In rev-vdW-DF2, 29 differences between them of over 0.2 eV (0.87 on average) were 58% off, and 86% had the right sign. So rev-vdW-DF2 missed our pass mark (0.2 eV and 25%, with differences under 50% off and 85% right in sign). RPBE met it. Trends between faces are barely tested. No measured case had a halogen, a precursor or a large ligand, or was on Mo or a silicide.", "A random 162 steps were searched again on PET-MAD alone, about three times as hard and from another seed. In rev-vdW-DF2 its top was over 0.1 eV lower (about 14% of a typical barrier) in 24, and that much higher in 11. Only 10 of the lower ones were converged saddles that lead to the products, and those were at most 0.5 eV lower.", "As a test of the program alone, VASP made r²SCAN+rVV10 single points on the same structures for 1099 steps of smaller fragments without spin. Its barriers differed from our DFT code's by a mean 0.004 eV (0.6% of their mean size), and by at most 0.03."], "outcome": "The top is a saddle that was converged on DFT's forces, with a negative curvature along its mode. DFT relaxations from its two sides gave the structures before and after it. Those could stop at 0.05 eV/Å, so either may be a shelf and no true minimum.", "top_above_the_reactants_eV": {"rev-vdW-DF2": 0.67, "r²SCAN+rVV10": 0.68, "optB88-vdW": 0.66, "RPBE": 0.76, "range": "0.10 eV, 14% of their mean size (0.02 eV without RPBE)"}, "reaction_energy_eV": {"rev-vdW-DF2": -0.61, "r²SCAN+rVV10": -0.72, "optB88-vdW": -0.59, "RPBE": -0.51, "range": "0.21 eV, 35% of their mean size (0.13 eV without RPBE)", "signs": "agree"}, "rates": {"about": "By transition-state theory, at kT/h over the highest in free energy of the top and the two sides, with no tunnelling, diffusion or count of equivalent paths. Where two fragments meet, a constant is per site, and is to be multiplied by both coverages. The adsorbate's atoms vibrate harmonically on a rigid slab, with imaginary modes and those under 50 cm⁻¹ raised to that, which understates the entropy of what is loosely bound.", "°C": [200, 300, 400], "forward": {"rev-vdW-DF2_zero_point_change_to_the_top_eV": -0.04, "rev-vdW-DF2_prefactor_over_the_top_at_300_°C_per_s": "2.9e+12", "log10_rate_constant_per_s": {"rev-vdW-DF2": [5.7, 6.9, 7.7], "r²SCAN+rVV10": [5.6, 6.8, 7.7], "optB88-vdW": [5.8, 7.0, 7.8], "RPBE": [4.8, 6.1, 7.1], "range": [1.0, 0.9, 0.7], "range_without_RPBE": [0.2, 0.2, 0.1]}}, "backward": {"rev-vdW-DF2_zero_point_change_to_the_top_eV": -0.01, "rev-vdW-DF2_prefactor_over_the_top_at_300_°C_per_s": "4.4e+12", "log10_rate_constant_per_s": {"rev-vdW-DF2": [-0.9, 1.5, 3.2], "r²SCAN+rVV10": [-2.2, 0.4, 2.2], "optB88-vdW": [-0.6, 1.7, 3.3], "RPBE": [-0.8, 1.6, 3.2], "range": [1.6, 1.3, 1.1], "range_without_RPBE": [1.6, 1.3, 1.1]}}}, "in_rev-vdW-DF2": {"apart": {"CF2*": "C to 2 Ir", "CF*": "C to 3 Ir", "F*": "F to 2 Ir"}, "along_the_path": {"before": {"eV_against_the_top_on_the_structures_mesh": -0.69, "parting_C2–F3_Å": 1.36, "bonded": "C to 2 Ir"}, "top": {"eV_against_the_top_on_the_structures_mesh": 0.0, "parting_C2–F3_Å": 1.78, "bonded": "C to 2 Ir; F to 1 Ir"}, "after": {"eV_against_the_top_on_the_structures_mesh": -0.59, "parting_C2–F3_Å": 3.09, "bonded": "C to 2 Ir; F to 1 Ir"}}, "at_the_top": {"bonds_to_the_slab_Å": {"C2–Ir(s)": [1.99, 1.99], "F3–Ir(s)": [2.19]}, "own_bonds_Å": {"F1–C2": 1.31, "C2–F3": 1.78}, "bader_charge_e": -0.58, "bader_charges_e": {"F1": -0.62, "C2": 0.59, "F3": -0.54}, "work_function_eV": {"clean": 5.53, "with_it": 5.79}, "d_band_centre_of_the_bonded_atoms_when_clean_eV": -2.03, "largest_move_of_a_slab_atom_Å": 0.09, "wavenumbers_cm-1": "325i 127 165 166 299 360 492 518 1195", "structure_Å": "F1 0.00 0.00 2.76; C2 -0.13 -0.16 1.46; F3 -1.26 -1.54 1.49; Ir(s) -0.93 1.04 0.09; Ir(s) 1.20 -0.70 0.09; Ir(s) -1.25 -1.54 -0.70"}}, "run_times": ["a search for a fragment's poses with the learned potential PET-MAD (75 atoms): 508 s on 16 vCPUs (Intel Xeon).", "a search for a step's saddles with the learned potential PET-MAD (75 atoms): 684 s on 16 vCPUs (AMD EPYC).", "rev-vdW-DF2 search for a saddle and its ends in our DFT code, with the learned potential PET-MAD choosing the steps, 2 runs (75 atoms): 418 to 1,577 s each on 16 vCPUs (AMD EPYC, Intel Xeon).", "rev-vdW-DF2 relaxation of a slab in our DFT code (72 atoms): 37 s on 16 vCPUs (AMD EPYC).", "rev-vdW-DF2 single point on a slab in our DFT code, with a search for lower electronic states, 3 runs (72 to 75 atoms): 23 to 462 s each on 16 vCPUs (AMD EPYC, Intel Xeon).", "r²SCAN+rVV10 single point on a slab in our DFT code, with a search for lower electronic states, 2 runs (72 to 75 atoms): 120 to 153 s each on 16 vCPUs (AMD EPYC).", "optB88-vdW single point on a slab in our DFT code, with a search for lower electronic states, 2 runs (72 to 75 atoms): 48 to 91 s each on 16 vCPUs (AMD EPYC, Intel Xeon).", "RPBE single point on a slab in our DFT code, with a search for lower electronic states, 2 runs (72 to 75 atoms): 37 to 114 s each on 16 vCPUs (AMD EPYC, Intel Xeon).", "searches for saddles and their ends with a learned potential, and not DFT (75 atoms): 10 s on one shared H100.", "rev-vdW-DF2 force constants of an adsorbate by finite differences in our DFT code (75 atoms): 287 s on 16 vCPUs (AMD EPYC)."]}